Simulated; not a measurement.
{"series": "Capture at the (+3/+2) level of Co on a cation's site, in several hosts", "what_changes": "the host", "about": "These values are gathered from the members' own records, and the series may have further members that aren't given here. A pair of members is compared in the methods that have both. The methods disagree on it if two put it in opposite orders, each by more than any stated margin, and it's otherwise too close to tell if one is within that margin. Signs are counted likewise. A percentage is null where the mean size is within the margin. Agreement between methods doesn't show that they're right.", "quantities": [{"quantity": "the level above the valence band, in eV", "methods_and_checks": ["DFT, in supercells of 120 to 224 sites, with the screened hybrid HSE06, r²SCAN with 1/ε∞ of exact exchange (DD-r²SCAN), the middle-range hybrid HISS and plain r²SCAN. Each has its own band edges and its own curves, along the line between the two charges' minima. A small v is a vacancy. HSE06's levels passed their lab check, missing 55 measured ones, mostly in Si, Ge and GaN, by 0.13 eV on average (10% of the gap), while HISS's and r²SCAN's failed it. HSE06's differences within a host missed by 0.14 eV, nearly their own mean size, its only three in oxides were about 0.4 eV too shallow, and no gate oxide or silicon nitride was checked."], "members": [{"member": "Co_La in hexagonal La₂O₃", "note": "Its own record has further notes. It's outside the gap in r²SCAN. The search for starts, in HSE06 or r²SCAN, met a state well under its own lowest Co_La(+3), at this charge or another, in which the host had rearranged further or another defect had formed. That state wasn't taken as a start. The search for starts, in HSE06 or r²SCAN, met a state well under its own lowest Co_La(+2), at this charge or another, in which the host had rearranged further or another defect had formed. That state wasn't taken as a start.", "HSE06": 0.49, "DD-r²SCAN": 1.02, "HISS": 1.04, "r²SCAN": -0.12}, {"member": "Co_Y in bixbyite Y₂O₃", "note": "It lies on site 2 of Y's 2 kinds (6 O at a mean 2.28 Å in the crystal). Its own record has further notes. It's outside the gap in r²SCAN. The search for starts, in HSE06 or r²SCAN, met a state well under its own lowest Co_Y(+3), at this charge or another, in which the host had rearranged further or another defect had formed. That state wasn't taken as a start. The search for starts, in HSE06 or r²SCAN, met a state well under its own lowest Co_Y(+2), at this charge or another, in which the host had rearranged further or another defect had formed. That state wasn't taken as a start.", "HSE06": 0.29, "DD-r²SCAN": 1.04, "HISS": 0.83, "r²SCAN": -0.39}], "agreement": {"margin": 0.03, "all methods": {"on_each_member's_sign": {"agree": 0, "disagree": 2}, "on_each_pair's_order": {"agree": 0, "disagree": 0, "too_close_to_tell": 1}}, "DD-r²SCAN against HSE06": {"on_each_member's_sign": {"agree": 2, "disagree": 0}, "on_each_pair's_order": {"agree": 0, "disagree": 0, "too_close_to_tell": 1}, "mean_difference": 0.64, "mean_absolute_difference_as_percent_of_the_mean_size": 164.1, "mean_absolute_difference_in_changes_between_members_as_percent_of_their_mean_size": 110.0}, "HISS against HSE06": {"on_each_member's_sign": {"agree": 2, "disagree": 0}, "on_each_pair's_order": {"agree": 1, "disagree": 0}, "mean_difference": 0.545, "mean_absolute_difference_as_percent_of_the_mean_size": 139.7, "mean_absolute_difference_in_changes_between_members_as_percent_of_their_mean_size": 5.0}, "r²SCAN against HSE06": {"on_each_member's_sign": {"agree": 0, "disagree": 2}, "on_each_pair's_order": {"agree": 1, "disagree": 0}, "mean_difference": -0.645, "mean_absolute_difference_as_percent_of_the_mean_size": 165.4, "mean_absolute_difference_in_changes_between_members_as_percent_of_their_mean_size": 35.0}}}, {"quantity": "the mean of the two charges' relaxation energies, in eV", "methods_and_checks": ["DFT, in supercells of 120 to 224 sites, with the screened hybrid HSE06, r²SCAN with 1/ε∞ of exact exchange (DD-r²SCAN), the middle-range hybrid HISS and plain r²SCAN. Each has its own band edges and its own curves, along the line between the two charges' minima. A small v is a vacancy. These missed their lab check: 20 in HSE06, mostly in GaN, were too large by 0.17 eV on average (53% of their mean), as an offset and not a factor, though changes within a host were good to 28%."], "members": [{"member": "Co_La in hexagonal La₂O₃", "note": "Its own record has further notes. HSE06's and r²SCAN's rest on an extended curve. In HSE06, DD-r²SCAN, HISS and r²SCAN Co_La(+2) changes its electronic state on the way to the conduction band, probably as its remaining hole hops to the carrier's atom.", "HSE06": 1.09, "DD-r²SCAN": 1.14, "HISS": 1.19}, {"member": "Co_Y in bixbyite Y₂O₃", "note": "It lies on site 2 of Y's 2 kinds (6 O at a mean 2.28 Å in the crystal). Its own record has further notes. HSE06's and r²SCAN's rest on an extended curve. In HSE06, DD-r²SCAN, HISS and r²SCAN Co_Y(+2) changes its electronic state on the way to the conduction band, probably as its remaining hole hops to the carrier's atom.", "HSE06": 1.16, "DD-r²SCAN": 1.35, "HISS": 1.39}]}, {"quantity": "the classical barrier to capturing a hole, in eV, where the level is in the gap and the curves give one under 2.5", "methods_and_checks": ["DFT, in supercells of 120 to 224 sites, with the screened hybrid HSE06, r²SCAN with 1/ε∞ of exact exchange (DD-r²SCAN), the middle-range hybrid HISS and plain r²SCAN. Each has its own band edges and its own curves, along the line between the two charges' minima. A small v is a vacancy. These missed their lab check: half of 16 in HSE06 were 0.12 to 2.3 eV where the measured activation energy is under 0.09, so a high one doesn't show that the real capture is slow."], "members": [{"member": "Co_La in hexagonal La₂O₃", "note": "Its own record has further notes. HSE06's rests on an extended curve.", "HSE06": 0.08, "DD-r²SCAN": 0.0, "HISS": 0.0}, {"member": "Co_Y in bixbyite Y₂O₃", "note": "It lies on site 2 of Y's 2 kinds (6 O at a mean 2.28 Å in the crystal). Its own record has further notes.", "DD-r²SCAN": 0.02, "HISS": 0.06}]}]}